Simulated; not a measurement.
{"material": "P6₃/mmc Tc(10-10) on Pbam Ti₉Se₂(010)", "family": "joints between two conductors", "design": {"substrate": "Ti9Se2", "film": "Tc", "fit": 1}, "method": "One abrupt interface between two stoichiometric slabs in vacuum, at 0 K, with the film strained to the substrate. Indices are on the axes of each space group's standard setting. Each crystal was relaxed beforehand in r²SCAN+rVV10 in VASP. The learned potential PET-MAD ranked its faces and endings, and with D3 chose the arrangement, and but for magnetic metals and some other magnets set the film's thinning and inner displacements and each slab's far face, which DFT holds as they are. r²SCAN+rVV10 in our DFT code (PAW, 480 eV, dipole correction) relaxed up to 6 Å on each side of the interface, and the same atoms of each slab alone, for up to three pairs of endings. The values are those of the pair with the highest work of separation less the cost of its two cuts, which is the potential's less what the bare slabs gain in DFT.", "check_against_measurements": {"summary": "The works were compared with published values for 30 pairs. The 6 pairs of solid elements, whose values rest on estimated surface energies, were 0.27 J/m² off (root mean square), but the 24 of a metal on a carbide, nitride or boride, mostly measured as liquid drops and then raised by 28% (the median by which the solid metals' calculated surface energies exceed their liquids' measured surface tensions), were 1.3 J/m² too high on average, and their differences hardly beat predicting none (1.15 against 1.26 J/m²). The work functions of 41 faces, nearly all of elements, were 0.31 eV off, and 0.11 eV too low on average. Works between other compounds, and the distance, are unchecked. About a fifth of the library was added after this comparison: most of its magnets, ordered alloys and semimetals, every crystal of over 24 atoms, and those with Pr, Nd or a noble gas.", "properties": {"work of separation": {"bar": "missed, with an error in a change of 1.18 J/m², against a bar of 0.45 and 1.44 for predicting no change", "least_change_taken_as_resolved": "1.45 J/m²"}, "contact potential": {"bar": "missed, with an error in a change of 0.41 eV, against a bar of 0.30 and 0.82 for predicting no change", "least_change_taken_as_resolved": "0.45 eV"}}}, "warnings": ["Nothing tests how far the two crystals would react in time, or whether this interface could be grown. Other faces, endings or oxygen contents can give very different values."], "substrate": {"formula": "Ti9Se2", "space_group": "Pbam", "lattice_lengths_A": [6.796, 15.381, 3.469], "face": "(010)", "cells_in_the_ending": 1, "outer_planes_before_relaxing": "TiSe, Ti at 1.1 Å, Ti at 2.0 Å, Ti at 2.4 Å", "on_the_relaxed_bare_face": "each element's outermost atom lies at a depth of 0.0 Å for Se and 0.3 Å for Ti", "bare_work_function_eV": 4.04}, "film": {"formula": "Tc", "space_group": "P6_3/mmc", "lattice_lengths_A": [2.733, 2.733, 4.377], "face": "(10-10)", "cells_in_the_ending": 1, "outer_planes_before_relaxing": "Tc, Tc at 0.8 Å, Tc at 2.4 Å", "note": "The lattice lengths are the unstrained crystal's, and the bare levels the strained film's.", "bare_work_function_eV": 4.59}, "fit": "8 cells of Tc(10-10) on 4 of Ti₉Se₂(010), with [2-42-3] along [001], in 94.3 Å² and 168 atoms; the film is strained by +0.9% and −2.3% in the plane and +0.8% along its normal", "values": {"work_of_separation_J_per_m2": 3.31, "shortest_distance_across_A": 2.39, "contact_potential_eV": 0.55}, "standard_errors": {}, "definitions": {"work_of_separation_J_per_m2": "The energy to part the interface into two relaxed slabs, with the film still strained.", "shortest_distance_across_A": "The shortest distance between an atom of the substrate and one of the film.", "contact_potential_eV": "The film's work function less the substrate's, on the bare faces that join."}, "search": ["the learned potential PET-MAD, with D3's dispersion, relaxed 32 placings, and has a work of separation of 3.71 J/m² for this one", "Ti₉Se₂ ends, before relaxing and in one cell of its face, in TiSe, Ti at 1.1 Å, Ti at 2.0 Å, Ti at 2.4 Å", "Tc ends, before relaxing and in one cell of its face, in Tc, Tc at 0.8 Å, Tc at 2.4 Å"], "other_endings": [], "bonding": "shortest distance across 2.39 Å (Tc–Ti, the film's atom first); contacts within 1.17 times their covalent radii and 0.7 Å of both atoms' shortest: Tc–Ti 20.1 per nm² at 2.39–3.29 Å, Tc–Se 10.6 per nm² at 2.40–3.12 Å", "structure": {"cell_A": [[-6.938, 0.0, 0.0], [-3.469, -13.592, 0.0], [0.0, 0.0, 40.32]], "symbols": "Ti Se Ti Ti Ti Ti Ti Ti Ti Se Ti Ti Se Ti Ti Ti Ti Ti Ti Ti Se Ti Ti Se Ti Ti Ti Ti Ti Ti Ti Se Ti Ti Se Ti Ti Ti Ti Ti Ti Ti Se Ti Ti Se Ti Ti Ti Ti Ti Ti Ti Se Ti Ti Se Ti Ti Ti Ti Ti Ti Ti Se Ti Ti Se Ti Ti Ti Ti Ti Ti Ti Se Ti Ti Se Ti Ti Ti Ti Ti Ti Ti Se Ti Tc Tc Tc Tc Tc Tc Tc Tc Tc Tc Tc Tc Tc Tc Tc Tc Tc Tc Tc Tc Tc Tc Tc Tc Tc Tc Tc Tc Tc Tc Tc Tc Tc Tc Tc Tc Tc Tc Tc Tc Tc Tc Tc Tc Tc Tc Tc Tc Tc Tc Tc Tc Tc Tc Tc Tc Tc Tc Tc Tc Tc Tc Tc Tc Tc Tc Tc Tc Tc Tc Tc Tc Tc Tc Tc Tc Tc Tc Tc Tc", "substrate_atoms": 88, "positions_from_the_learned_potential_A": [[-6.94, -4.86, 7.56], [-5.21, -0.04, 7.36], [-5.2, -2.69, 8.24], [-6.94, -0.69, 9.18], [-5.2, -5.26, 9.59], [-6.94, -3.35, 10.25], [-5.2, -1.49, 11.21], [-6.94, -6.08, 11.58], [-5.2, -4.05, 12.48], [-5.2, -6.67, 13.36], [-6.94, -1.9, 13.55], [-6.94, -5.3, 14.81], [-5.2, -3.28, 15.0], [-5.2, -0.66, 15.88], [-6.93, -2.71, 16.75], [-5.23, -4.86, 17.08], [-6.87, -6.7, 18.3], [-5.28, -1.83, 18.68], [-6.87, -4.14, 19.23], [-5.18, -5.99, 20.8], [-5.05, -3.31, 20.85], [-7.04, -1.35, 21.14], [-3.47, -4.86, 7.56], [-1.74, -0.04, 7.36], [-1.73, -2.69, 8.24], [-3.47, -0.69, 9.18], [-1.73, -5.26, 9.59], [-3.47, -3.35, 10.25], [-1.73, -1.49, 11.21], [-3.47, -6.08, 11.58], [-1.73, -4.05, 12.48], [-1.73, -6.67, 13.36], [-3.47, -1.9, 13.55], [-3.47, -5.3, 14.81], [-1.73, -3.28, 15.0], [-1.73, -0.66, 15.88], [-3.46, -2.67, 16.78], [-1.72, -4.96, 17.16], [-3.65, -6.64, 18.23], [-1.57, -1.86, 18.65], [-3.44, -4.09, 19.11], [-2.06, -6.12, 20.48], [-1.68, -3.49, 20.94], [-3.21, -1.49, 20.77], [-6.94, -11.65, 7.56], [-5.21, -6.84, 7.36], [-5.2, -9.49, 8.24], [-6.94, -7.49, 9.18], [-5.2, -12.05, 9.59], [-6.94, -10.14, 10.25], [-5.2, -8.29, 11.21], [-6.94, -12.87, 11.58], [-5.2, -10.85, 12.48], [-5.2, -13.47, 13.36], [-6.94, -8.7, 13.55], [-6.94, -12.1, 14.81], [-5.2, -10.07, 15.0], [-5.2, -7.45, 15.88], [-6.93, -9.44, 16.75], [-5.2, -11.74, 17.08], [-6.94, -13.53, 18.21], [-5.18, -8.67, 18.73], [-6.83, -10.87, 19.03], [-5.18, -12.78, 20.38], [-5.29, -10.21, 21.0], [-7.19, -8.2, 20.83], [-3.47, -11.65, 7.56], [-8.68, -6.84, 7.36], [-8.67, -9.49, 8.24], [-3.47, -7.49, 9.18], [-8.67, -12.05, 9.59], [-3.47, -10.14, 10.25], [-8.67, -8.29, 11.21], [-3.47, -12.87, 11.58], [-8.67, -10.85, 12.48], [-8.67, -13.47, 13.36], [-3.47, -8.7, 13.55], [-3.47, -12.1, 14.81], [-8.67, -10.07, 15.0], [-8.67, -7.45, 15.88], [-3.48, -9.49, 16.75], [-8.64, -11.69, 17.09], [-10.34, -13.47, 18.19], [-8.76, -8.55, 18.6], [-3.57, -10.93, 19.14], [-8.51, -12.85, 20.72], [-8.63, -10.28, 20.53], [-3.38, -8.48, 21.15], [-8.06, -12.75, 32.96], [-2.2, -0.0, 32.26], [-6.97, -11.89, 30.71], [-4.59, -12.75, 29.9], [-8.06, -12.74, 28.29], [-5.67, -13.59, 27.5], [-6.96, -11.89, 25.89], [-4.59, -12.72, 25.14], [-8.11, -12.71, 23.58], [-5.77, -13.58, 22.74], [-6.76, -0.85, 32.96], [-4.37, -1.7, 32.26], [-5.67, -0.0, 30.71], [-3.29, -0.85, 29.9], [-6.76, -0.85, 28.29], [-4.36, -1.71, 27.51], [-5.68, -0.04, 25.94], [-3.31, -0.86, 25.07], [-6.83, -0.75, 23.6], [-4.52, -1.62, 22.81], [-6.33, -5.95, 32.96], [-3.94, -6.8, 32.26], [-5.24, -5.1, 30.71], [-2.85, -5.95, 29.9], [-6.32, -5.95, 28.29], [-3.94, -6.79, 27.52], [-5.22, -5.09, 25.87], [-2.81, -5.94, 25.17], [-6.31, -6.01, 23.55], [-3.87, -6.73, 22.83], [-1.99, -2.55, 32.96], [-6.54, -3.4, 32.26], [-0.9, -1.7, 30.71], [-5.46, -2.55, 29.9], [-1.99, -2.55, 28.29], [-6.53, -3.4, 27.49], [-0.96, -1.71, 25.89], [-5.51, -2.56, 25.09], [-2.02, -2.52, 23.49], [-6.57, -3.49, 22.77], [-8.49, -7.65, 32.96], [-6.1, -8.5, 32.26], [-7.4, -6.8, 30.71], [-5.02, -7.65, 29.9], [-8.49, -7.65, 28.29], [-6.11, -8.49, 27.52], [-7.38, -6.8, 25.9], [-4.99, -7.65, 25.18], [-8.43, -7.65, 23.44], [-5.91, -8.49, 22.82], [-4.16, -4.25, 32.96], [-1.77, -5.1, 32.26], [-3.07, -3.4, 30.71], [-7.62, -4.25, 29.9], [-4.15, -4.25, 28.29], [-1.77, -5.09, 27.5], [-3.09, -3.38, 25.87], [-7.63, -4.23, 25.11], [-4.16, -4.23, 23.6], [-1.74, -5.14, 22.86], [-3.72, -9.35, 32.96], [-8.27, -10.2, 32.26], [-2.63, -8.5, 30.71], [-7.19, -9.35, 29.9], [-3.72, -9.35, 28.29], [-8.27, -10.2, 27.51], [-2.59, -8.49, 25.9], [-7.17, -9.32, 25.1], [-3.64, -9.43, 23.68], [-8.27, -10.22, 22.88], [-5.89, -11.05, 32.96], [-3.5, -11.89, 32.26], [-4.8, -10.2, 30.71], [-9.36, -11.05, 29.9], [-5.89, -11.05, 28.29], [-3.51, -11.9, 27.53], [-4.82, -10.2, 25.92], [-9.35, -11.07, 25.19], [-5.85, -11.1, 23.58], [-3.52, -11.99, 22.48]], "relaxed_positions_A": [[-6.94, -4.86, 7.56], [-5.21, -0.04, 7.36], [-5.2, -2.69, 8.24], [-6.94, -0.69, 9.18], [-5.2, -5.26, 9.59], [-6.94, -3.35, 10.25], [-5.2, -1.49, 11.21], [-6.94, -6.08, 11.58], [-5.2, -4.05, 12.48], [-5.2, -6.67, 13.36], [-6.94, -1.9, 13.55], [-6.94, -5.3, 14.81], [-5.2, -3.28, 15.0], [-5.2, -0.66, 15.88], [-6.92, -2.69, 16.79], [-5.21, -4.9, 17.12], [-6.91, -6.6, 18.34], [-5.22, -1.72, 18.65], [-6.9, -4.06, 19.2], [-5.18, -5.93, 20.84], [-5.09, -3.24, 20.85], [-6.97, -1.27, 21.1], [-3.47, -4.86, 7.56], [-1.74, -0.04, 7.36], [-1.73, -2.69, 8.24], [-3.47, -0.69, 9.18], [-1.73, -5.26, 9.59], [-3.47, -3.35, 10.25], [-1.73, -1.49, 11.21], [-3.47, -6.08, 11.58], [-1.73, -4.05, 12.48], [-1.73, -6.67, 13.36], [-3.47, -1.9, 13.55], [-3.47, -5.3, 14.81], [-1.73, -3.28, 15.0], [-1.73, -0.66, 15.88], [-3.47, -2.65, 16.79], [-1.74, -4.95, 17.18], [-3.56, -6.6, 18.32], [-1.66, -1.75, 18.6], [-3.45, -4.05, 19.13], [-2.02, -6.02, 20.54], [-1.68, -3.36, 20.96], [-3.25, -1.37, 20.84], [-6.94, -11.65, 7.56], [-5.21, -6.84, 7.36], [-5.2, -9.49, 8.24], [-6.94, -7.49, 9.18], [-5.2, -12.05, 9.59], [-6.94, -10.14, 10.25], [-5.2, -8.29, 11.21], [-6.94, -12.87, 11.58], [-5.2, -10.85, 12.48], [-5.2, -13.47, 13.36], [-6.94, -8.7, 13.55], [-6.94, -12.1, 14.81], [-5.2, -10.07, 15.0], [-5.2, -7.45, 15.88], [-6.93, -9.42, 16.75], [-5.18, -11.77, 17.12], [-6.94, -13.41, 18.29], [-5.23, -8.53, 18.67], [-6.85, -10.82, 19.04], [-5.2, -12.68, 20.52], [-5.28, -10.1, 20.98], [-7.19, -8.08, 20.87], [-3.47, -11.65, 7.56], [-8.68, -6.84, 7.36], [-8.67, -9.49, 8.24], [-3.47, -7.49, 9.18], [-8.67, -12.05, 9.59], [-3.47, -10.14, 10.25], [-8.67, -8.29, 11.21], [-3.47, -12.87, 11.58], [-8.67, -10.85, 12.48], [-8.67, -13.47, 13.36], [-3.47, -8.7, 13.55], [-3.47, -12.1, 14.81], [-8.67, -10.07, 15.0], [-8.67, -7.45, 15.88], [-3.49, -9.46, 16.79], [-8.68, -11.71, 17.13], [-10.35, -13.42, 18.35], [-8.7, -8.5, 18.58], [-3.56, -10.86, 19.14], [-8.51, -12.79, 20.7], [-8.65, -10.19, 20.59], [-3.43, -8.33, 21.11], [-8.08, -12.7, 33.01], [-2.23, 0.05, 32.31], [-7.0, -11.85, 30.77], [-4.61, -12.7, 29.96], [-8.08, -12.7, 28.34], [-5.7, -13.54, 27.57], [-6.96, -11.83, 25.96], [-4.61, -12.66, 25.18], [-8.1, -12.67, 23.68], [-5.78, -13.52, 22.79], [-6.78, -0.81, 33.01], [-4.39, -1.65, 32.31], [-5.69, 0.05, 30.77], [-3.31, -0.8, 29.96], [-6.78, -0.8, 28.34], [-4.39, -1.65, 27.57], [-5.7, 0.03, 25.98], [-3.3, -0.81, 25.17], [-6.85, -0.74, 23.68], [-4.55, -1.6, 22.88], [-6.35, -5.9, 33.01], [-3.96, -6.75, 32.31], [-5.26, -5.05, 30.77], [-2.88, -5.9, 29.96], [-6.35, -5.9, 28.34], [-3.96, -6.75, 27.59], [-5.25, -5.04, 25.95], [-2.85, -5.9, 25.24], [-6.38, -5.97, 23.63], [-3.91, -6.65, 22.85], [-2.01, -2.51, 33.01], [-6.56, -3.35, 32.31], [-0.92, -1.65, 30.77], [-5.48, -2.5, 29.96], [-2.01, -2.5, 28.34], [-6.56, -3.36, 27.56], [-0.95, -1.66, 25.98], [-5.5, -2.51, 25.17], [-2.05, -2.47, 23.57], [-6.59, -3.41, 22.85], [-8.52, -7.6, 33.01], [-6.13, -8.45, 32.31], [-7.43, -6.75, 30.77], [-5.05, -7.6, 29.96], [-8.51, -7.6, 28.34], [-6.12, -8.44, 27.58], [-7.42, -6.74, 25.98], [-5.03, -7.57, 25.22], [-8.48, -7.58, 23.58], [-5.97, -8.45, 22.88], [-4.18, -4.2, 33.01], [-1.79, -5.05, 32.31], [-3.09, -3.35, 30.77], [-7.65, -4.2, 29.96], [-4.18, -4.2, 28.34], [-1.8, -5.05, 27.58], [-3.09, -3.34, 25.95], [-7.63, -4.18, 25.21], [-4.2, -4.19, 23.66], [-1.75, -5.07, 22.91], [-3.75, -9.3, 33.01], [-8.3, -10.15, 32.31], [-2.66, -8.45, 30.77], [-7.21, -9.3, 29.96], [-3.74, -9.3, 28.34], [-8.3, -10.16, 27.58], [-2.64, -8.46, 25.95], [-7.21, -9.3, 25.19], [-3.66, -9.34, 23.7], [-8.32, -10.11, 22.96], [-5.92, -11.0, 33.01], [-3.53, -11.85, 32.31], [-4.83, -10.15, 30.77], [-9.38, -11.0, 29.96], [-5.91, -11.0, 28.34], [-3.54, -11.85, 27.57], [-4.83, -10.12, 25.96], [-9.36, -11.03, 25.24], [-5.89, -11.05, 23.6], [-3.45, -11.98, 22.68]], "largest_force_eV_per_A": 0.072}, "run_times": ["structure search with the learned potential PET-MAD and D3 (168 atoms): 281 s on 16 vCPUs (AMD EPYC).", "r²SCAN+rVV10 relaxation of a slab in our DFT code, 3 runs (80 to 168 atoms): 498 to 1,854 s each on 16 vCPUs (AMD EPYC).", "r²SCAN+rVV10 single point of a slab in our DFT code (168 atoms): 480 s on 60 vCPUs (AMD EPYC).", "r²SCAN+rVV10 single point of a slab in our DFT code, 2 runs (80 to 88 atoms): 180 to 206 s each on 16 vCPUs (AMD EPYC)."]}